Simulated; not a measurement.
{"formula": "Cs3Bi2P3S12", "space_group": "P2_1/c", "property": "electric field gradients and quadrupole couplings", "method": {"name": "r²SCAN+rVV10", "program": "dft", "known_error": "In our tests on 74 crystals, 83 quadrupole couplings of various elements lay typically 10% from the measured ones, and within 25% four times in five, though small ones can be far off."}, "notes": ["The gradients are for atoms at rest. Vzz is the tensor's principal value of largest size. A coupling is the size of eQVzz/h, for the isotope's tabulated quadrupole moment Q (Stone, IAEA, INDC(NDS)-0833, 2021, and for Bi arXiv:2503.19488). A site's number counts its element's sites in the structure's order. The gradients are calculated with harder PAW data than usual, which can change the gradients at elements other than Bi by about a tenth.", "Spin–orbit coupling is left out, which can move the gradients at and beside Bi. In our tests it moved some heavy elements' by next to nothing, and Bi's in Bi₂Se₃ by over half.", "The remaining notes are on the crystal's structure and ground state.", "Without spin–orbit coupling, the gap in r²SCAN+rVV10 of a compound of Pb, Bi or Po can be far wider than the real one, as it is in PbTe and Bi₂Te₃.", "With spin–orbit coupling a gap in r²SCAN+rVV10 is usually too narrow, so it needn't be nearer the real one than the gap without."], "caution": "Some of these results are doubtful; see the notes after them.", "structure": {"cell": {"a": 17.996, "b": 6.786, "c": 18.664, "beta": 97.58}, "sites": [["Cs", "4e", 0.1036, 0.2356, 0.4909], ["Cs", "4e", 0.2349, 0.7155, 0.6325], ["Cs", "4e", 0.376, 0.2505, 0.3103], ["Bi", "4e", 0.07, 0.7006, 0.292], ["Bi", "4e", 0.4018, 0.6861, 0.5083], ["P", "4e", 0.1209, 0.2087, 0.6977], ["P", "4e", 0.2211, 0.7439, 0.9212], ["P", "4e", 0.4625, 0.2561, 0.1075], ["S", "4e", 0.0565, 0.5238, 0.1523], ["S", "4e", 0.0646, 0.0343, 0.1657], ["S", "4e", 0.1101, 0.7384, 0.4398], ["S", "4e", 0.1168, 0.1734, 0.8078], ["S", "4e", 0.2229, 0.2133, 0.6685], ["S", "4e", 0.2181, 0.687, 0.8128], ["S", "4e", 0.2709, 0.0073, 0.9522], ["S", "4e", 0.2779, 0.5285, 0.9791], ["S", "4e", 0.4194, 0.0112, 0.1496], ["S", "4e", 0.4239, -0.0115, 0.6413], ["S", "4e", 0.4217, 0.7487, 0.3684], ["S", "4e", 0.441, 0.2276, 0.9948]], "relaxed_in": "r²SCAN+rVV10", "starting_structure": "a calculated one from the Materials Project"}, "values": {"sites": {"Cs1": {"Vzz_1e21_V_per_m2": 3.83, "asymmetry": 0.68, "isotope": "133Cs", "quadrupole_coupling_size_MHz": 0.317, "highest_NQR_line_MHz": 0.065}, "Cs2": {"Vzz_1e21_V_per_m2": -7.95, "asymmetry": 0.71, "isotope": "133Cs", "quadrupole_coupling_size_MHz": 0.659, "highest_NQR_line_MHz": 0.134}, "Cs3": {"Vzz_1e21_V_per_m2": 2.07, "asymmetry": 0.33, "isotope": "133Cs", "quadrupole_coupling_size_MHz": 0.172, "highest_NQR_line_MHz": 0.036}, "Bi1": {"Vzz_1e21_V_per_m2": 12.1, "asymmetry": 0.94, "Vzz_axis": "towards a neighbouring S", "isotope": "209Bi", "quadrupole_coupling_size_MHz": 123, "highest_NQR_line_MHz": 19.0}, "Bi2": {"Vzz_1e21_V_per_m2": 16.0, "asymmetry": 0.95, "Vzz_axis": "towards a neighbouring S", "isotope": "209Bi", "quadrupole_coupling_size_MHz": 163, "highest_NQR_line_MHz": 25.0}, "P1": {"Vzz_1e21_V_per_m2": -2.85, "asymmetry": 0.23}, "P2": {"Vzz_1e21_V_per_m2": 1.68, "asymmetry": 0.85}, "P3": {"Vzz_1e21_V_per_m2": 2.41, "asymmetry": 0.89}, "S1": {"Vzz_1e21_V_per_m2": 15.6, "asymmetry": 0.42, "isotope": "33S", "quadrupole_coupling_size_MHz": 26.1, "highest_NQR_line_MHz": 13.4}, "S2": {"Vzz_1e21_V_per_m2": 15.7, "asymmetry": 0.28, "isotope": "33S", "quadrupole_coupling_size_MHz": 26.3, "highest_NQR_line_MHz": 13.3}, "S3": {"Vzz_1e21_V_per_m2": 15.8, "asymmetry": 0.76, "isotope": "33S", "quadrupole_coupling_size_MHz": 26.4, "highest_NQR_line_MHz": 14.4}, "S4": {"Vzz_1e21_V_per_m2": 15.7, "asymmetry": 0.98, "isotope": "33S", "quadrupole_coupling_size_MHz": 26.3, "highest_NQR_line_MHz": 15.1}, "S5": {"Vzz_1e21_V_per_m2": 18.9, "asymmetry": 0.09, "isotope": "33S", "quadrupole_coupling_size_MHz": 31.8, "highest_NQR_line_MHz": 15.9}, "S6": {"Vzz_1e21_V_per_m2": 16.0, "asymmetry": 0.83, "isotope": "33S", "quadrupole_coupling_size_MHz": 26.8, "highest_NQR_line_MHz": 14.9}, "S7": {"Vzz_1e21_V_per_m2": 16.3, "asymmetry": 0.62, "isotope": "33S", "quadrupole_coupling_size_MHz": 27.4, "highest_NQR_line_MHz": 14.5}, "S8": {"Vzz_1e21_V_per_m2": 16.9, "asymmetry": 0.46, "isotope": "33S", "quadrupole_coupling_size_MHz": 28.3, "highest_NQR_line_MHz": 14.7}, "S9": {"Vzz_1e21_V_per_m2": 17.2, "asymmetry": 0.46, "isotope": "33S", "quadrupole_coupling_size_MHz": 28.9, "highest_NQR_line_MHz": 15.0}, "S10": {"Vzz_1e21_V_per_m2": 18.2, "asymmetry": 0.37, "isotope": "33S", "quadrupole_coupling_size_MHz": 30.5, "highest_NQR_line_MHz": 15.6}, "S11": {"Vzz_1e21_V_per_m2": 16.1, "asymmetry": 0.81, "isotope": "33S", "quadrupole_coupling_size_MHz": 27.0, "highest_NQR_line_MHz": 14.9}, "S12": {"Vzz_1e21_V_per_m2": 13.7, "asymmetry": 0.24, "isotope": "33S", "quadrupole_coupling_size_MHz": 23.0, "highest_NQR_line_MHz": 11.6}}}, "ground_state": {"method": "r²SCAN+rVV10", "program": "dft", "energy_above_hull_meV_per_atom": 0, "magnetic_order": "none"}, "notes_on_the_results": {"notes": ["By Löwdin's projections, Bi1's p orbital along the axis of Vzz holds 0.68 electrons, and the two across it 0.72 each on average; Bi2's p orbital along the axis of Vzz holds 0.68 electrons, and the two across it 0.71 each on average. These counts move charge from anions to cations, so they compare only between sites with like neighbours, and to about 0.03 electron. In our tests an imbalance of under 0.2 electron followed the gradient poorly.", "Where the asymmetry is near 1, Vzz's sign and axis say little.", "The remaining notes are on the crystal's structure and ground state.", "The ground state's band edges weren't searched for again with spin–orbit coupling, so its gap with that may be too wide."]}, "run_times": {"this_property": ["r²SCAN+rVV10 single point with electric field gradients (80 atoms, 20 k-points, 800 eV cutoff): 10 min on 16 vCPUs (Intel Xeon).", "r²SCAN+rVV10 single point (80 atoms, 20 k-points): 2.4 min on 16 vCPUs (Intel Xeon).", "Together these used 3.3 vCPU-hours."]}}